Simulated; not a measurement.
{"fragment": "H2", "formula": "H2", "covered_by": "(Cp)*, 2 in the cell, or 1.2 a nm²", "abbreviations": {"Cp": "cyclopentadienyl, C5H5"}, "face": "Ir(111)", "about": "Part of a network of reactions for the thermal atomic layer deposition of Ir on itself. The slab was cut from the crystal at rev-vdW-DF2's lattice (a = 3.859 Å), and is 11.1 Å thick, with its lowest 67% of atoms held. In rev-vdW-DF2's tests of this slab with Cl, CO and an adatom, a finer k-mesh than the energies' moved an energy of adsorption by up to 0.02 eV (1.0%), a wider cell (where the site was the same) by 0.05 eV (2.3%), and more held layers by 0.06 eV (2.9%), where the percentages are of those energies' mean size.", "method": "Plane-wave PAW DFT in our DFT code. rev-vdW-DF2 made the structures and vibrations, from starts that learned potentials proposed, and r²SCAN+rVV10, optB88-vdW and RPBE are single points on those structures. optB88-vdW is close kin to rev-vdW-DF2, so their agreement shows little. RPBE has no dispersion, so it binds large fragments too weakly, to the slab and to each other. A star marks what is adsorbed. Energies are electronic, with no zero-point energy unless they say so. PET-MAD ran with D3 dispersion. The slab is Ir150, with its lowest 100 atoms held, in a cell of 1.61 nm² by 27.5 Å, with a dipole correction. Its k-mesh is 2×2 shifted for structures and 3×3 shifted for energies, which are extrapolated from a Gaussian smearing of 0.2 eV. Each energy had a search for lower electronic states. rev-vdW-DF2's also tested for a magnet, and the other methods have spin only where it found one. In a bond or a structure the slab's atoms are marked (s) and the layer's (l), and z is from the slab's highest atom under the layer alone. Atoms count as bonded within 1.22 times the sum of their covalent radii plus 0.1 Å, and hollows of different stacking aren't told apart. Wavenumbers are with the slab held still, so by the reduced mass the stretch of a bond to one of its atoms is too low, by up to about half where that atom is much the lighter. The layer is held still too, so the stretch of a heavy atom's bond to one of its light atoms can be several times too low. The layer's copies are spectators, and whatever the equation names is added to them. Every structure has that same count, which stay whole on the slab but are arranged anew, and its energy is taken against the layer alone, as its own search arranged it, which needn't be the lowest way. What is added can squeeze the spectators into the rest of a small cell, which can cost more than on a wide face at this coverage. Only a metal atom that is added, bare or in a complex, may bond to spectators, and not if one of its ligands is their like. Any other bond to one counts as another species, and so as another step. Whether such a layer would form, or last at a process's temperature, isn't tested here.", "the_layer_alone_in_rev-vdW-DF2": {"copies_by_their_bonds": {"C to 1 Ir (×5)": 2}}, "known_errors": ["Against 9 binding energies of H, O and small molecules on Ru, Rh and Ir, derived from measurements, the mean absolute error was 0.33 eV (29% of the mean size) in rev-vdW-DF2, 0.49 (43%) in r²SCAN+rVV10, 0.33 (29%) in optB88-vdW and 0.29 (25%) in RPBE. In rev-vdW-DF2, all of them were too strong. RPBE's error is mostly that of NH₃ and two alkanes, which it binds too weakly or not at all. In rev-vdW-DF2, 7 differences between them of over 0.2 eV (0.61 on average) were 25% off, and 100% had the right sign. So rev-vdW-DF2 missed our pass mark (0.2 eV and 25%, with differences under 50% off and 85% right in sign). Trends between faces are barely tested. No measured case had a halogen, a precursor or a large ligand, or was on Mo or a compound.", "That check is of clean faces. Among spectators only two values were checked, water's binding among O on Ru and CO's barrier to burning among O on Rh (with 0.44 of a layer, against the measured 0.5), and the mean absolute error was 0.18 eV (20% of the mean size) in rev-vdW-DF2, 0.33 (37%) in r²SCAN+rVV10, 0.18 (21%) in optB88-vdW and 0.27 (30%) in RPBE. These are too few for a pass.", "A lower arrangement may exist. A fragment that is no step's reactant has seldom had such a start.", "Of 161 random states and tops on covered faces, a search twice as long from another seed found one lower by over 0.1 eV for 29 (18%), by 1.12 eV at most, and only a higher one for 25. It found one for 1 of the 2 that had none.", "In 14 random cases with no spin in the narrower cells, VASP's r²SCAN+rVV10 gave the saddles' heights over their two ends within 0.008 eV of this program's on average (1.0% of their mean size), and 0.04 eV at worst."], "search": "The learned potential PET-MAD relaxed 56 starts, and then 32 changes to the lowest. The starts brought the free molecule down onto the layer or into a hole in it, or took its poses from the clean face, so a lower form may lie behind a barrier. Some were set aside, as it broke up (1 start). Another learned potential relaxed the lowest again. DFT relaxed 5 of the proposed structures.", "reaction": "H2(g) → H2*", "its_energy_eV": {"covered": {"rev-vdW-DF2": -0.09, "r²SCAN+rVV10": -0.09, "optB88-vdW": -0.11, "RPBE": 0.01, "range": "0.12 eV, of values near zero (0.02 eV without RPBE)", "signs": "too near zero to tell"}, "clean": {"rev-vdW-DF2": -0.05, "r²SCAN+rVV10": -0.06, "optB88-vdW": -0.06, "RPBE": 0.02}}, "rise_from_the_clean_face_eV": {"rev-vdW-DF2": -0.04, "r²SCAN+rVV10": -0.04, "optB88-vdW": -0.05, "RPBE": -0.01, "range": "0.04 eV, of values near zero (0.01 eV without RPBE)", "signs": "too near zero to tell"}, "in_rev-vdW-DF2": {"bonded": "it lies clear of the slab", "bonded_on_the_clean_face": "no bond to the slab", "bonds_to_the_slab_Å": "none, and the nearest contact is 3.51 Å", "own_bonds_Å": {"H1–H2": 0.76}, "bader_charge_e": -0.01, "bader_charges_e": {"H1": -0.02, "H2": 0.01}, "work_function_eV": {"the_layer_alone": 4.5, "with_it": 4.5}, "wavenumbers_cm-1": "95 110 136 256 298 4226", "to_the_nearest_spectators_Å": ["H2–H(l) 2.84", "H2–H(l) 2.85"], "structure_Å": "H1 0.00 0.00 3.72; H2 0.14 -0.07 2.98; H(l) -2.64 -0.33 2.48; H(l) -1.02 2.48 2.48"}, "notes": ["Some of the clean face's values are from a cell of another width."], "run_times": ["a search for a fragment's layers with the learned potential PET-MAD (230 atoms): 4,885 s on 16 vCPUs (AMD EPYC).", "anneals by molecular dynamics, and relaxations with a learned potential, and not DFT (170 atoms): 148 s on one shared H100.", "relaxations with a learned potential, and not DFT, 2 runs (170 to 172 atoms): 1 to 2 s each on one shared H100.", "rev-vdW-DF2 relaxation of a slab in our DFT code, 10 runs (170 to 172 atoms): 228 to 1,422 s each on 16 vCPUs (AMD EPYC, Intel Xeon).", "a run of our DFT code that needed more memory, 3 runs (170 to 172 atoms): 323 to 360 s each on 16 vCPUs (AMD EPYC).", "rev-vdW-DF2 single point on a slab in our DFT code, with a search for lower electronic states, 3 runs (170 to 172 atoms): 761 to 1,327 s each on 32 vCPUs (AMD EPYC, Intel Xeon).", "a search for a fragment's poses with the learned potential PET-MAD (152 atoms): 260 s on 16 vCPUs (AMD EPYC).", "a search for a fragment's poses among spectators with the learned potential PET-MAD (172 atoms): 539 s on 16 vCPUs (Intel Xeon).", "r²SCAN+rVV10 single point on a slab in our DFT code, with a search for lower electronic states, 2 runs (170 to 172 atoms): 842 to 979 s each on 16 vCPUs (AMD EPYC, Intel Xeon).", "optB88-vdW single point on a slab in our DFT code, with a search for lower electronic states, 2 runs (170 to 172 atoms): 301 to 434 s each on 16 vCPUs (AMD EPYC, Intel Xeon).", "RPBE single point on a slab in our DFT code, with a search for lower electronic states, 2 runs (170 to 172 atoms): 190 to 663 s each on 16 vCPUs (AMD EPYC, Intel Xeon).", "rev-vdW-DF2 single point on a slab in our DFT code, with a search for lower electronic states (170 atoms): 138 s on 16 vCPUs (AMD EPYC).", "rev-vdW-DF2 force constants of an adsorbate by finite differences in our DFT code (172 atoms): 516 s on 16 vCPUs (AMD EPYC)."]}